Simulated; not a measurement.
{"formula": "KPH2S4", "space_group": "I222", "property": "relaxed structure and formation energy", "method": {"name": "r²SCAN", "program": "dft", "known_error": "On compounds other than oxides and halides in our tests, it missed measured formation enthalpies by 0.06 eV per atom and volumes by 1.6% on average. Its competing phases and elements may have used any of our builds. Put on one zero, their energies agreed within 0.13 meV per atom in nine of ten, but about one magnetic run in fifty ended in another state."}, "notes": ["A learned potential took the relaxation's first steps, and DFT finished it. No distortion of lower symmetry was looked for, except any that an order of spins or orbitals brings, so the crystal may be unstable against one.", "The hull is built from a list of measured and predicted phases of these elements, in the same method. Most of those were relaxed by a learned potential and then loosely by DFT, which in a few left the potential's cell as it was.", "The formation energy leaves out zero-point energy, which matters with so much hydrogen.", "The formation energy is relative to bcc K, black P (measured enthalpies usually start from red P or else from white P, which lies higher), H₂ molecules and orthorhombic S₈.", "Our list of phases has no other structure of this formula, so none was compared.", "The gap in r²SCAN is typically 20 to 30% too narrow, by our tests."], "structure": {"cell": {"a": 4.975, "b": 7.827, "c": 8.279}, "sites": [["K", "2a", 0, 0, 0], ["P", "2c", 0, 0, 0.5], ["H", "4j", 0, 0.5, 0.1445], ["S", "8k", 0.2485, 0.1421, 0.354]], "relaxed_in": "r²SCAN", "before_relaxation": {"source": "a calculated one from the Alexandria database", "space_group": "I222", "cell": {"a": 4.982, "b": 7.941, "c": 8.393}, "sites": [["K", "2a", 0, 0, 0], ["P", "2c", 0, 0, 0.5], ["H", "4j", 0, 0.5, 0.1433], ["S", "8k", 0.2486, 0.1408, 0.3548]]}}, "values": {"formation_energy_eV_per_atom": -0.504, "energy_above_hull_meV_per_atom": 57, "cohesive_energy_eV_per_atom": 3.09, "band_gap_eV": 2.79, "gap_is_direct": false, "least_direct_gap_eV": 3.08, "density_g_per_cm3": 2.06, "volume_Å3_per_atom": 20.15, "magnetic_order": "none", "dimensions_of_bonding": 3, "is_polar": false, "nearest_neighbours_Å": {"H–S": 1.67, "P–S": 2.06, "K–S": 3.3}, "neighbours": {"K": "8 S (4 at 3.30 and 4 at 3.37 Å)", "P": "4 S at 2.06 Å", "H": "2 S at 1.67 Å (179° apart)", "S": "1 H at 1.67 Å, 1 P at 2.06 Å and 2 K at 3.30 and 3.37 Å"}, "lowest_mixture_of_other_formulas": [{"formula": "K2P2S6", "space_group": "Immm", "share_of_atoms": 0.625, "formation_energy_eV_per_atom": -0.795, "structure_is_from": "the Materials Project"}, {"formula": "H2S", "space_group": "Pbcm", "share_of_atoms": 0.375, "formation_energy_eV_per_atom": -0.171, "structure_is_from": "the Materials Project"}], "energy_above_that_mixture_meV_per_atom": 57}, "notes_on_the_results": {"notes": ["No moments survive from a start with parallel spins.", "The band gap is indirect, from Γ to a point near k = (0.13, 0, 1). The least direct gap lies at the zone-boundary point k = (0, 0, 1). Here k is in the reciprocal axes of the conventional cell."]}, "run_times": {"relaxation_and_ground_state": ["The learned potential PET-MAD, first guess at the structure, which DFT may not use (8 atoms): 15 s on 4 vCPUs (AMD EPYC).", "r²SCAN single point, 2 runs (8 atoms): 7 s (256 k-points) and 11 s (72 k-points, spin-polarised) on 4 vCPUs (Intel Xeon).", "r²SCAN relaxation (8 atoms, 72 k-points, 6 steps): 13 s on 4 vCPUs (Intel Xeon).", "r²SCAN single point with band energies, 4 runs (8 atoms, 72 k-points): from 8 s (bands at 8 k-points) to 17 s (bands at 76 k-points) on 4 vCPUs (Intel Xeon), summing to 43 s.", "Together these used 5.9 vCPU-minutes."]}}